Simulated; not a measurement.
{"formula": "Y5Ir2Pb", "space_group": "I4/mcm", "property": "electric field gradients and quadrupole couplings", "method": {"name": "r²SCAN", "program": "dft", "known_error": "These runs use the DFT code's usual PAW data, as the ground state did."}, "notes": ["The gradients are for atoms at rest. Vzz is the tensor's principal value of largest size. A coupling is the size of eQVzz/h, for the isotope's tabulated quadrupole moment Q (Stone, IAEA, INDC(NDS)-0833, 2021). A site's number counts its element's sites in the structure's order.", "Spin–orbit coupling is left out, which can move the gradients at and beside Ir and Pb. In our tests it moved some heavy elements' by next to nothing, and Bi's in Bi₂Se₃ by over half.", "We haven't compared a gradient at Pb with measurement, so the known error doesn't cover it.", "The gradients are those of the magnetic state, whose order, uneven filling of the orbitals or slight distortion can give a site a gradient or an asymmetry that the structure's symmetry forbids. Where it makes a site's atoms differ, the largest is given. An NQR line leaves out the hyperfine field of that order, which would split it."], "caution": "Some of these results are doubtful; see the notes after them.", "values": {"sites": {"Y1": {"Vzz_1e21_V_per_m2": 7.6, "asymmetry": 0.0}, "Y2": {"Vzz_1e21_V_per_m2": -0.85, "asymmetry": 0.88}, "Ir": {"Vzz_1e21_V_per_m2": -12.4, "asymmetry": 0.37, "Vzz_axis": "at right angles to c (towards a neighbouring Ir)", "isotope": "191Ir", "quadrupole_coupling_size_MHz": 244, "highest_NQR_line_MHz": 125}, "Pb": {"Vzz_1e21_V_per_m2": -7.12, "asymmetry": 0.0}}}, "structure": {"cell": {"a": 7.749, "c": 13.789}, "sites": [["Y", "4c", 0, 0, 0], ["Y", "16l", 0.1585, 0.6585, 0.1322], ["Ir", "8h", 0.36, 0.86, 0], ["Pb", "4a", 0, 0, 0.25]], "relaxed_in": "r²SCAN", "starting_structure": "a calculated one from the Materials Cloud three-dimensional crystals database, as copied in the data set Massive Atomic Diversity"}, "ground_state": {"method": "r²SCAN", "program": "dft", "energy_above_hull_meV_per_atom": 23, "magnetic_order": "ferromagnetic", "kind_of_order_is_decided_in_this_method": false}, "notes_on_the_results": {"notes": ["The gradient at Ir is less sure than the known error says.", "At Y1, Y2 and Pb, a coarser mesh of k-points may change the gradient by up to a quarter, or by 0.04 × 10²¹ V/m² where it is small.", "Where the asymmetry is near 1, Vzz's sign and axis say little.", "The remaining notes are on the crystal's structure and ground state.", "The magnetic order is undecided, since the lowest states are too close to rank with confidence. DFT often gives a metal weak moments that the real one lacks, so this one's may not be real."]}, "run_times": {"this_property": ["r²SCAN single point with electric field gradients (16 atoms, 432 k-points, spin-polarised): 78 s on 16 vCPUs (Intel Xeon).", "r²SCAN single point with electric field gradients on a coarser k-mesh as a check (16 atoms, 245 k-points, spin-polarised): 7.5 min on 4 vCPUs (Intel Xeon).", "Together these used 51 vCPU-minutes."]}}